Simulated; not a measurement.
{"formula": "CaMg9Au3", "space_group": "C2/m", "property": "relaxed structure and formation energy", "method": {"name": "r²SCAN", "program": "our DFT code", "known_error": "On alloys and other crystals with few anions or none in our tests, it missed measured formation enthalpies by 0.05 eV per atom and volumes by 1.5% on average. Its competing phases and elements may have used any of our builds. Put on one zero, their energies agreed within 0.13 meV per atom in nine of ten, but about one magnetic run in fifty ended in another state."}, "notes": ["A learned potential took the relaxation's first steps, and DFT finished it. No distortion of lower symmetry was looked for, except any that an order of spins or orbitals brings, so the crystal may be unstable against one.", "The values with spin–orbit coupling rest on a further run, with no atom moved. All the others leave it out. In our tests on six compounds, our DFT code and VASP differed by 0.01 eV per atom on average in the coupling's effect on the formation energy.", "The hull is built from a list of measured and predicted phases of these elements, in the same method. Most of those were relaxed by a learned potential and then loosely by DFT, which in a few left the potential's cell as it was.", "In our tests the cohesive energies of 22 transition metals missed by 0.4 eV per atom on average, and a compound carries its elements' errors in proportion.", "The states at the Fermi level are averaged over about 0.1 eV.", "A label such as Mg1 counts that element's sites, in the structure's order.", "The formation energy is relative to fcc Ca, hcp Mg and fcc Au.", "Our list of phases has no other structure of this formula, so none was compared."], "values": {"formation_energy_eV_per_atom": -0.348, "energy_above_hull_meV_per_atom": 81, "cohesive_energy_eV_per_atom": 2.48, "band_gap_eV": 0.0, "states_at_fermi_level_per_eV_per_atom": 0.41, "unenhanced_sommerfeld_coefficient_mJ_per_K2_per_mol_of_atoms": 0.97, "density_g_per_cm3": 5.18, "volume_Å3_per_atom": 20.95, "magnetic_order": "none", "formation_energy_with_spin_orbit_eV_per_atom": -0.36, "band_gap_with_spin_orbit_eV": 0.0, "states_at_fermi_level_with_spin_orbit_per_eV_per_atom": 0.42, "dimensions_of_bonding": 3, "is_polar": false, "nearest_neighbours_Å": {"Mg–Au": 2.8, "Ca–Mg": 3.38}, "neighbours": {"Ca": "14 Mg at 3.38 to 3.74 Å and 6 Au at 3.75 Å", "Mg1": "2 Au at 2.83 Å, 8 Mg (4 at 2.92 and 4 at 3.06 Å) and 2 Ca at 3.74 Å [icosahedron]", "Mg2": "3 Au (1 at 2.80, 1 at 2.84 and 1 at 2.85 Å), 7 Mg at 2.92 to 3.27 Å and 2 Ca at 3.50 and 3.57 Å [distorted icosahedron]", "Mg3": "3 Au (1 at 2.88, 1 at 2.93 and 1 at 3.04 Å), 10 Mg at 3.01 to 3.68 Å and 1 Ca at 3.38 Å", "Au1": "10 Mg (2 at 2.83, 4 at 2.85 and 4 at 3.04 Å) and 2 Ca at 3.75 Å [icosahedron]", "Au2": "8 Mg at 2.80 to 2.93 Å, 2 Au at 2.83 Å and 2 Ca at 3.75 Å [icosahedron]"}, "lowest_mixture_of_other_formulas": [{"formula": "Mg3Au", "space_group": "P6_3cm", "share_of_atoms": 0.718, "formation_energy_eV_per_atom": -0.434, "structure_is_from": "the Materials Project"}, {"formula": "CaMg2Au", "space_group": "Cmcm", "share_of_atoms": 0.205, "formation_energy_eV_per_atom": -0.523, "structure_is_from": "OQMD"}, {"formula": "CaMg2", "space_group": "P6_3/mmc", "share_of_atoms": 0.077, "formation_energy_eV_per_atom": -0.131, "structure_is_from": "the Materials Project"}], "energy_above_that_mixture_meV_per_atom": 81}, "structure": {"cell": {"a": 5.655, "b": 13.895, "c": 7.504, "beta": 112.48}, "sites": [["Ca", "2a", 0, 0, 0], ["Mg", "2d", 0, 0.5, 0.5], ["Mg", "8j", 0.1152, 0.3899, 0.2122], ["Mg", "8j", 0.1613, 0.1762, 0.3355], ["Au", "2c", 0, 0, 0.5], ["Au", "4e", 0.25, 0.25, 0]], "relaxed_in": "r²SCAN", "before_relaxation": {"source": "a calculated one from the Alexandria database", "space_group": "C2/m", "cell": {"a": 5.649, "b": 14.057, "c": 7.562, "beta": 111.93}, "sites": [["Ca", "2a", 0, 0, 0], ["Mg", "2d", 0, 0.5, 0.5], ["Mg", "8j", 0.1149, 0.3906, 0.2115], ["Mg", "8j", 0.1624, 0.1772, 0.3364], ["Au", "2c", 0, 0, 0.5], ["Au", "4e", 0.25, 0.25, 0]]}}, "notes_on_the_results": {"notes": ["No moments survive from a start with parallel spins."]}, "run_times": {"relaxation_and_ground_state": ["The learned potential PET-MAD, first guess at the structure, which DFT may not use (13 atoms): 14 s on 4 vCPUs (AMD EPYC).", "Our DFT code, r²SCAN single point, 2 runs (13 atoms): 14 s (45 k-points, spin-polarised) and 19 s (160 k-points, light settings) on 4 vCPUs (AMD EPYC).", "Our DFT code, r²SCAN single point, 2 runs (13 atoms): 10 s (160 k-points, spin-polarised, light settings) and 15 s (375 k-points) on 16 vCPUs (AMD EPYC).", "Our DFT code, r²SCAN relaxation, 2 runs (13 atoms): 13 s (160 k-points, 5 steps) and 28 s (375 k-points, 4 steps) on 16 vCPUs (AMD EPYC).", "Our DFT code, r²SCAN single point with band energies (13 atoms, 192 k-points, bands at 243 k-points): 15 s on 16 vCPUs (AMD EPYC).", "Our DFT code, r²SCAN single point with density of states (13 atoms, 80 k-points, 640-point k-mesh for the density of states): 18 s on 16 vCPUs (AMD EPYC).", "Our DFT code, r²SCAN+SOC single point with density of states (13 atoms, 80 k-points, 640-point k-mesh for the density of states): 41 s on 16 vCPUs (AMD EPYC).", "Together these used 40 vCPU-minutes."]}}